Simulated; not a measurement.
{"series": "C in place of Si at the grain boundaries of WSi2 (C11b)", "what_changes": "the boundary", "about": "These values are gathered from the members' own records, and the series may have further members that aren't given here. A pair of members is compared in the methods that have both. The methods disagree on it if two put it in opposite orders, each by more than any stated margin, and it's otherwise too close to tell if one is within that margin. Signs are counted likewise. A percentage is null where the mean size is within the margin. Agreement between methods doesn't show that they're right.", "quantities": [{"quantity": "segregation energy, in eV: the guest's lowest form at the boundary less its lowest in the bulk, so negative where it's bound", "methods_and_checks": [{"for": ["(103)[010] symmetric tilt boundary", "(211) twin boundary", "(114)[1-10] symmetric tilt boundary"], "about": "r²SCAN relaxations, from a learned potential's search, with the other methods as single points on those structures, scaled to their own lattices. They're at 0 K, with one guest in a small periodic cell. A guest is kept to its named sort of site, in the bulk too, though it may prefer another. In our tests on 6 cases in conducting compounds, twice the area moved the lowest segregation energy by 0.03 eV on average (3% of the mean size, and at most 0.05 eV), and the change in the work of separation by 0.02 eV on average (2% of the mean size, and at most 0.03 eV). Harder searches on other potentials found a form over 0.05 eV lower, in the bulk or at the boundary, in 1 of 20 random cases, and on the faces in 1 of 20. The wider cells were of NiAl, RuAl and TiN, the searches were in those, ZrN and TaN, and neither had a silicide or an antisite. The perfect crystal's energy, from which a segregation energy counts, is corrected to a cell of 432 sites, by a method's own change there, or else by that of r²SCAN (or RPBE, for RPBE+D4). In MoSi2 and WSi2 a defect's energy can converge slowly with the cell's size. So a weak binding's sign may differ at a lower coverage. Too few measurements could be compared to pass or fail our segregation energies in conducting compounds. Against the only one, a loosely measured free energy in NiAl, r²SCAN bound the guest too strongly, by 438% of the measured size."}, {"for": ["(112)[1-10] symmetric tilt boundary"], "about": "r²SCAN relaxations, from a learned potential's search, with the other methods as single points on those structures, scaled to their own lattices. They're at 0 K, with one guest in a small periodic cell. A guest is kept to its named sort of site, in the bulk too, though it may prefer another. In our tests on 6 cases in conducting compounds, twice the area moved the lowest segregation energy by 0.03 eV on average (3% of the mean size, and at most 0.05 eV), and the change in the work of separation by 0.02 eV on average (2% of the mean size, and at most 0.03 eV). Harder searches on other potentials found a form over 0.05 eV lower, in the bulk or at the boundary, in 1 of 20 random cases, and on the faces in 1 of 20. The wider cells were of NiAl, RuAl and TiN, the searches were in those, ZrN and TaN, and neither had a silicide or an antisite. In MoSi2 and WSi2 a defect's energy can converge slowly with the cell's size. So a weak binding's sign may differ at a lower coverage. For Si sites at this twin the two cells' errors mostly cancel, so the perfect crystal's usual cell is kept. Too few measurements could be compared to pass or fail our segregation energies in conducting compounds. Against the only one, a loosely measured free energy in NiAl, r²SCAN bound the guest too strongly, by 438% of the measured size."}], "members": [{"member": "(103)[010] symmetric tilt boundary", "r²SCAN": -1.32, "PBEsol": -0.89, "RPBE": -1.08}, {"member": "(211) twin boundary", "r²SCAN": -1.83, "PBEsol": -1.87, "RPBE": -1.75}, {"member": "(112)[1-10] symmetric tilt boundary", "r²SCAN": -3.07, "PBEsol": -3.0, "RPBE": -2.88}, {"member": "(114)[1-10] symmetric tilt boundary", "r²SCAN": -2.51, "PBEsol": -2.37, "RPBE": -2.38}], "agreement": {"margin": 0.05, "all methods": {"on_each_member's_sign": {"agree": 4, "disagree": 0}, "on_each_pair's_order": {"agree": 6, "disagree": 0}}, "PBEsol against r²SCAN": {"on_each_member's_sign": {"agree": 4, "disagree": 0}, "on_each_pair's_order": {"agree": 6, "disagree": 0}, "mean_difference": 0.15, "mean_absolute_difference_as_percent_of_the_mean_size": 7.8, "mean_absolute_difference_in_changes_between_members_as_percent_of_their_mean_size": 25.0}, "RPBE against r²SCAN": {"on_each_member's_sign": {"agree": 4, "disagree": 0}, "on_each_pair's_order": {"agree": 6, "disagree": 0}, "mean_difference": 0.16, "mean_absolute_difference_as_percent_of_the_mean_size": 7.3, "mean_absolute_difference_in_changes_between_members_as_percent_of_their_mean_size": 9.1}}}, {"quantity": "change in the ideal work of separation, in eV for each guest, when the boundary is parted into two free faces, with the guest in its lowest form on or just under either face", "methods_and_checks": ["r²SCAN relaxations, from a learned potential's search, with the other methods as single points on those structures, scaled to their own lattices. They're at 0 K, with one guest in a small periodic cell. A guest is kept to its named sort of site, in the bulk too, though it may prefer another. In our tests on 6 cases in conducting compounds, twice the area moved the lowest segregation energy by 0.03 eV on average (3% of the mean size, and at most 0.05 eV), and the change in the work of separation by 0.02 eV on average (2% of the mean size, and at most 0.03 eV). Harder searches on other potentials found a form over 0.05 eV lower, in the bulk or at the boundary, in 1 of 20 random cases, and on the faces in 1 of 20. The wider cells were of NiAl, RuAl and TiN, the searches were in those, ZrN and TaN, and neither had a silicide or an antisite. Too few measurements could be compared to pass or fail our changes to cohesion in conducting compounds. r²SCAN had the right sign for 0 of 2 guests that mechanical tests find to strengthen NiAl's boundaries, or for 2 of 2 with the guest left where the cut finds it. No other compound was checked."], "members": [{"member": "(103)[010] symmetric tilt boundary", "r²SCAN": -1.17, "PBEsol": -1.13, "RPBE": -1.27}, {"member": "(211) twin boundary", "r²SCAN": 0.19, "PBEsol": 0.35, "RPBE": 0.18}, {"member": "(112)[1-10] symmetric tilt boundary", "r²SCAN": 0.81, "PBEsol": 0.84, "RPBE": 0.76}, {"member": "(114)[1-10] symmetric tilt boundary", "r²SCAN": -0.61, "PBEsol": -0.62, "RPBE": -0.51}], "agreement": {"margin": 0.05, "all methods": {"on_each_member's_sign": {"agree": 4, "disagree": 0}, "on_each_pair's_order": {"agree": 6, "disagree": 0}}, "PBEsol against r²SCAN": {"on_each_member's_sign": {"agree": 4, "disagree": 0}, "on_each_pair's_order": {"agree": 6, "disagree": 0}, "mean_difference": 0.055, "mean_absolute_difference_as_percent_of_the_mean_size": 8.6, "mean_absolute_difference_in_changes_between_members_as_percent_of_their_mean_size": 7.7}, "RPBE against r²SCAN": {"on_each_member's_sign": {"agree": 4, "disagree": 0}, "on_each_pair's_order": {"agree": 6, "disagree": 0}, "mean_difference": -0.015, "mean_absolute_difference_as_percent_of_the_mean_size": 9.4, "mean_absolute_difference_in_changes_between_members_as_percent_of_their_mean_size": 9.5}}}]}